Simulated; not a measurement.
{"formula": "Hf2AlN", "space_group": "P6_3/mmc", "property": "phonon spectrum", "method": {"name": "harmonic phonons by finite displacements in r²SCAN", "program": "The DFT code for the forces and phonopy 4.13 for the interpolation, with our own scripts for the force constants and sums", "known_error": "In our tests on crystals that r²SCAN makes metals without moments, the entropy at 298 K was typically 2% from the measured one and at worst 13% too low (13 crystals), the highest optical frequency at Γ, without any longitudinal shift, typically 4% and at worst 14% (14), and the zone's boundary wasn't tested."}, "notes": ["The force constants are from frozen waves at 8 distinct wavevectors, on a superlattice that is at least 12 Å across.", "The electrons are smeared by 0.15 eV, which weakens any anomaly that comes from the Fermi surface.", "The sums over the modes are given whether or not the crystal survives to each temperature, and leave out anharmonicity, thermal expansion and the electrons' part.", "The k-points can move a metal's low modes far: in our tests a denser mesh raised one by half in one metal, and made a large imaginary one real in another.", "An instability that the Fermi surface causes between the calculated wavevectors could be missed, as could a weak one to a uniform strain.", "The Debye temperature is that of a Debye spectrum with the same mean frequency, and can lie far from the usual one, which rests on the sound waves.", "The dispersion's lines are in the reciprocal axes of the conventional cell, and run from Γ up to the wave that doubles the primitive cell. A point with * is interpolated, which is least sure for the lowest branches, and can make a real mode imaginary.", "The values leave out spin–orbit coupling."], "structure": {"cell": {"a": 3.184, "c": 14.238}, "sites": [["Hf", "4f", "1/3", "2/3", 0.5897], ["Al", "2c", "1/3", "2/3", 0.25], ["N", "2a", 0, 0, 0]], "relaxed_in": "r²SCAN", "starting_structure": "a calculated one from the Alexandria database"}, "values": {"has_imaginary_modes": false, "highest_frequency_cm-1": 556, "optical_frequencies_at_gamma_cm-1": [61, 61, 88, 101, 101, 115, 115, 154, 184, 184, 185, 185, 187, 330, 339, 471, 477, 532, 532, 532, 532], "frequencies_at_zone_boundary_cm-1": {"A": [39, 39, 39, 39, 58, 58, 109, 109, 109, 109, 173, 173, 184, 184, 184, 184, 336, 336, 469, 469, 532, 532, 532, 532], "M": [112, 117, 120, 125, 135, 144, 148, 149, 177, 177, 180, 183, 185, 190, 216, 228, 346, 348, 470, 478, 537, 538, 552, 556], "L": [115, 115, 122, 122, 143, 143, 148, 148, 174, 174, 181, 181, 189, 189, 225, 225, 347, 347, 475, 475, 538, 538, 554, 554]}, "dispersion_cm-1": {"(ζ, 0, 0)": {"ζ = 0": [0, 0, 0, 61, 61, 88, 101, 101, 115, 115, 154, 184, 184, 185, 185, 187, 330, 339, 471, 477, 531, 531, 532, 532], "ζ = 1/8*": [49, 53, 76, 76, 77, 81, 107, 117, 120, 122, 162, 174, 185, 185, 194, 200, 332, 339, 472, 474, 524, 525, 534, 536], "ζ = 1/4": [81, 89, 97, 104, 117, 119, 129, 132, 143, 144, 158, 176, 183, 185, 209, 218, 336, 341, 471, 472, 519, 519, 542, 543], "ζ = 3/8*": [97, 112, 125, 127, 130, 133, 141, 144, 162, 166, 178, 180, 184, 184, 216, 227, 343, 345, 471, 475, 528, 529, 550, 552], "ζ = 1/2": [112, 117, 120, 125, 135, 144, 148, 149, 177, 177, 180, 183, 185, 190, 216, 228, 346, 348, 470, 478, 537, 538, 552, 556]}, "(ζ, ζ, 0)": {"ζ = 0": [0, 0, 0, 61, 61, 88, 101, 101, 115, 115, 154, 184, 184, 185, 185, 187, 330, 339, 471, 477, 531, 531, 532, 532], "ζ = 1/6*": [82, 103, 106, 115, 123, 124, 143, 144, 146, 147, 148, 180, 188, 193, 212, 217, 339, 341, 473, 474, 523, 525, 541, 543], "ζ = 1/4": [93, 117, 134, 135, 138, 142, 144, 164, 165, 165, 174, 189, 195, 200, 216, 221, 345, 345, 478, 486, 541, 543, 545, 545], "ζ = 1/3*": [101, 101, 140, 140, 153, 157, 157, 164, 167, 167, 182, 192, 202, 205, 216, 216, 346, 346, 484, 495, 547, 547, 548, 548], "ζ = 1/2": [112, 117, 120, 125, 135, 144, 148, 149, 177, 177, 180, 183, 185, 190, 216, 228, 346, 348, 470, 478, 537, 538, 552, 556]}, "(0, 0, ζ)": {"ζ = 0": [0, 0, 0, 61, 61, 88, 101, 101, 115, 115, 154, 184, 184, 185, 185, 187, 330, 339, 471, 477, 531, 531, 532, 532], "ζ = 1/8*": [10, 10, 15, 59, 59, 86, 102, 102, 114, 114, 156, 184, 184, 185, 185, 186, 330, 339, 471, 476, 531, 531, 532, 532], "ζ = 1/4*": [21, 21, 30, 54, 54, 79, 104, 104, 113, 113, 161, 183, 184, 184, 185, 185, 332, 339, 470, 474, 531, 531, 532, 532], "ζ = 3/8*": [30, 30, 45, 48, 48, 69, 106, 106, 112, 112, 167, 179, 184, 184, 184, 184, 334, 338, 469, 471, 532, 532, 532, 532], "ζ = 1/2": [39, 39, 39, 39, 58, 58, 109, 109, 109, 109, 173, 173, 184, 184, 184, 184, 336, 336, 469, 469, 532, 532, 532, 532]}}, "density_of_states": {"bin_width_cm-1": 40, "percent_of_modes": [0, 3, 13, 22, 21, 8, 0, 0, 8, 0, 0, 7, 3, 16]}, "mean_frequency_cm-1": 259, "mean_frequency_by_element_cm-1": {"Hf": 145, "Al": 236, "N": 511}, "debye_temperature_of_the_mean_frequency_K": 497, "widest_gap_cm-1": 121, "branch_groups": [{"branches": 16, "range_cm-1": [0, 228], "kinetic_energy_percent": {"Hf": 74, "Al": 25}}, {"branches": 2, "range_cm-1": [330, 348], "kinetic_energy_percent": {"Al": 96}}, {"branches": 2, "range_cm-1": [469, 495], "kinetic_energy_percent": {"N": 98}}, {"branches": 4, "range_cm-1": [519, 556], "kinetic_energy_percent": {"N": 98}}], "zero_point_energy_meV_per_atom": 48.2, "vibrational_free_energy_meV_per_atom": {"50 K": 48, "100 K": 46, "200 K": 32, "298 K": 9, "600 K": -100, "1000 K": -302}, "vibrational_entropy_J_per_K_mol_atoms": {"50 K": 1.8, "100 K": 7.5, "200 K": 18.1, "298 K": 26.1, "600 K": 42.1, "1000 K": 54.5}, "isochoric_heat_capacity_J_per_K_mol_atoms": {"50 K": 4.8, "100 K": 11.9, "200 K": 18.5, "298 K": 21.3, "600 K": 23.9, "1000 K": 24.5}, "isochoric_specific_heat_at_298_K_J_per_g_K": 0.214, "mean_on_site_force_constant_N_per_m": {"Hf": 250, "Al": 99, "N": 218}, "rms_displacement_along_one_axis_at_298_K_Å": {"Hf": 0.053, "Al": 0.088, "N": 0.062}, "rms_displacement_along_one_axis_at_0_K_Å": {"Hf": 0.027, "Al": 0.055, "N": 0.05}, "rms_displacement_by_axis_at_298_K_Å": {"Hf": {"c": 0.055, "perpendicular to c": 0.052}, "Al": {"c": 0.06, "perpendicular to c": 0.099}, "N": {"c": 0.068, "perpendicular to c": 0.06}}}, "ground_state": {"method": "r²SCAN", "program": "dft", "energy_above_hull_meV_per_atom": 34, "magnetic_order": "none"}, "notes_on_the_results": {"notes": ["The zone's boundary is listed only where a wave doubles the cell. The softest mode there has 92% of its kinetic energy on Hf, and moves the atoms mostly perpendicular to c."]}, "run_times": {"this_property": ["r²SCAN single point (8 atoms, 1,024 k-points): 43 s on 4 vCPUs (Intel Xeon).", "r²SCAN single point, 32 runs: from 57 s (16 atoms, 512 k-points) to 6.3 min (32 atoms, 256 k-points) on 16 vCPUs, summing to 1.7 h.", "phonopy, phonon spectrum and thermal properties from given force constants (8 atoms): 1 s on 4 vCPUs (Intel Xeon).", "phonopy, phonon density of states from given force constants (8 atoms): 1 s on 4 vCPUs (Intel Xeon).", "phonopy, phonon dispersion from given force constants (8 atoms): 2 s on 4 vCPUs (Intel Xeon).", "Together these used 27 vCPU-hours."]}}